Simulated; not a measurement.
{"formula": "CaSiO3", "space_group": "P-1", "property": "point defect", "of": {"defect": "Ca vacancy", "site": ["Ca", "2i", 0.4098, 0.768, 0.3525]}, "method": {"name": "r²SCAN supercell at one k-point, searched from several starting structures in PBEsol, corrected for its size, and set against HSE06's band edges, with the energies of the states that are stable or nearly so from a larger supercell of 180 atoms", "program": "VASP 6.6.1, with our DFT code for the band edges and the permittivity, and pydefect 0.10.1 for the correction", "known_error": "This sort of defect wasn't checked systematically, but donors' levels deeper than 0.1 eV were 0.4 eV from measured ones on average, and anion vacancies' 0.6 eV, and localised holes were up to 0.8 eV too deep; formation energies were 0.5 eV off for Schottky and Frenkel pairs, nearly all in halides, and a like calculation of neutral oxygen vacancies was 0.8 eV off; those tests had no larger supercell."}, "notes": ["The remaining notes are on the crystal's structure and ground state.", "A real form can lie above another if it is made at high pressure or temperature. DFT can also misrank two forms, as r²SCAN puts rutile above anatase, and hcp Co above bcc.", "The gap in r²SCAN is typically 20 to 30% too narrow, by our tests."], "caution": "Some of these results are doubtful; see the notes after them.", "structure": {"cell": {"a": 6.654, "b": 6.696, "c": 9.274, "alpha": 69.76, "beta": 83.46, "gamma": 75.98}, "sites": [["Ca", "2i", 0.074, 0.4217, 0.3353], ["Ca", "2i", 0.2378, 0.2553, 0.0006], ["Ca", "2i", 0.4098, 0.768, 0.3525], ["Si", "2i", 0.0432, 0.0218, 0.6986], ["Si", "2i", 0.2704, 0.7737, 0.9844], ["Si", "2i", 0.3929, 0.6609, 0.7063], ["O", "2i", 0.0428, 0.7306, 0.4037], ["O", "2i", 0.1282, 0.6002, 0.0602], ["O", "2i", 0.1367, 0.0044, 0.8627], ["O", "2i", 0.1394, 0.1107, 0.2641], ["O", "2i", 0.2454, 0.9011, 0.6133], ["O", "2i", 0.2677, 0.471, 0.7432], ["O", "2i", 0.3858, 0.8434, 0.0947], ["O", "2i", 0.4124, 0.3836, 0.4058], ["O", "2i", 0.4537, 0.6899, 0.8648]], "relaxed_in": "r²SCAN", "starting_structure": "a measured one from the Crystallography Open Database"}, "values": {"host_band_gap_eV": 6.59, "stable_charges": [0, -1, -2], "transition_levels": [{"charges": "0/-1", "above_valence_band_eV": null, "below_conduction_band_eV": null}, {"charges": "-1/-2", "above_valence_band_eV": 2.4, "below_conduction_band_eV": 4.2, "kind": "hole localised at the defect"}], "formation_energy_with_fermi_level_at_valence_band_top_eV": {"0": 4.7, "-1": 5.07, "-2": 7.46}, "formation_energy_with_fermi_level_in_mid_gap_eV": 0.87, "growth_for_these_energies": {"favours_the_defect": "most", "chemical_potentials_from_elements_at_0_K_eV": {"Ca": -6.15}, "in_equilibrium_with": ["O₂ gas at 1000 K and 1 bar", "solid SiO₂ from the Materials Project"]}, "opposite_growth": {"chemical_potentials_from_elements_at_0_K_eV": {"Ca": -2.42}, "in_equilibrium_with": ["elemental Si", "solid Ca₃Si₂O₇ from the Materials Project"], "adds_to_formation_energy_eV": 3.73}, "unpaired_electrons": {"0": 0, "-1": 1, "-2": 0}, "capture_of_a_carrier": {"charge_before": -1, "captures": "electron", "zero_phonon_line_eV": 4.2, "relaxation_energy_eV": 1.36, "mean_phonon_energy_meV": 82, "huang_rhys_factor": 16.7, "classical_barrier_to_nonradiative_capture_eV": 1.48, "emission_peak_if_radiative_eV": 2.84, "emission_width_at_300_K_eV": 0.82}}, "ground_state": {"method": "r²SCAN", "program": "our DFT code", "energy_above_hull_meV_per_atom": 14, "magnetic_order": "none"}, "notes_on_the_results": {"notes": ["Charges from +2 to −2 were calculated, in a supercell of 90 atoms whose images lie 10.5 Å apart. There, at one mean-value k-point, away from Γ, VASP relaxed 163 defect structures with PBEsol, and then, with r²SCAN, the best at each charge that the defect held. A relaxation stops, often at its first step in the second functional, once it is predicted to gain under 4 meV more in the first or 8 meV in the second, and that gain is counted. One that runs out of steps may have up to 50 meV left. The size correction (after Kumagai and Oba) uses a static permittivity of 7.9 to 9.8 by axis. Each of three sites of Ca had its own search through the charges. The numbers here are for the site Ca3, on which the defect costs least in r²SCAN, to within 0.1 eV, in mid-gap.", "Aligned by the mean electrostatic potential, HSE06's valence-band top lies 0.81 eV below r²SCAN's, and its conduction-band bottom 0.24 eV above r²SCAN's, whose gap is 5.55 eV with the supercell's settings. Unless it is said below, a deep level stays put while those edges move, so its depth changes by that edge's shift.", "With r²SCAN, VASP also relaxed the states that are stable or nearly so in a larger supercell, of 180 atoms whose images lie 13.3 Å apart, and corrected them likewise. That changed their energies by +0.07 eV at 0, −0.02 eV at −1 with the hole trapped and −0.02 eV at −2. The results include those changes, while the structures, the relaxation that follows a capture and any other state's energy are the first cell's. Counting from the valence-band top, the first cell alone gave (0/−1) unsettled at 0.46 eV; (−1/−2) at 2.40 eV.", "The level (0/−1) isn't settled, since if the localised hole comes out too deep, it comes out too near the valence band. The crossing (0/−2) doesn't depend on that, and lies 1.38 eV above the valence-band top. At the level (−1/−2) the hole is localised on a single O (one with 2 Ca and 1 Si neighbours). Its energy is taken from the orbital that it empties, in the distorted cell with that orbital filled, since r²SCAN would spread it out, and moves with the valence-band top from r²SCAN to HSE06.", "At a charge of −2, its 6 nearest O (at first 2.28 to 2.61 Å away) move about 0.2 Å outwards. At a charge of 0, one O atom nearby moves 1.0 Å, and then has 1 O at 1.50 Å and 1 Si at 1.71 Å, while one other O atom moves 0.8 Å. At a charge of −1 the defect has the localised hole. 78% of its orbital is on one O, with 14% in all on two more O nearby. The first O's bond to Si, of 1.57 Å, lengthens by 0.08 Å, and its 2 bonds to Ca, of 2.40 Å, lengthen by 0.17 Å.", "At a charge of −1 the defect can capture an electron from the conduction-band bottom, which frees 4.20 eV. The atoms then move, by 2.4 amu^½ Å in mass-weighted distance, and give 1.36 eV to phonons, so the emission peaks at 2.84 eV. Of that relaxation, 0.43 eV is the correction for the cell's size, mostly for the ions' polarisation beyond it. The motion and its forces are only those within the cell. By the forces that set off that motion, the phonons' mean energy is 82 meV, and so the Huang–Rhys factor is 17. That makes the band 0.78 eV wide at half its height in the cold, and 0.82 eV at 300 K. The two states' parabolas cross 1.5 eV up, which is the classical barrier to capture without light. Any error in HSE06's gap passes into these energies. Stiff modes rule the phonons' mean energy, so the Huang–Rhys factor is a lower bound. The electron is taken from its band's edge, though by this method it first traps itself in this crystal, by perhaps 0.19 eV, which would lower the zero-phonon line by as much. In our tests in GaN, this method's emission peaks were 0.15 to 0.9 eV too low.", "At a charge of 0 at least one starting structure didn't settle, or rearranged the whole cell, and is left out. At a charge of 0 or above, the vacancy's holes can bond the anions around it in many ways. So further starting structures brought those anions together, or moved one towards the empty site. The most promising new structures, if any, were also relaxed in r²SCAN, and count where it finds them clearly lower. A still lower one isn't ruled out.", "The levels on the other sites are only for information, and are from r²SCAN's energies in the first supercell, counted from HSE06's valence-band top. On Ca2 it costs 0.98 eV more in mid-gap, and has (+2/0) unsettled at 0.08 eV; (0/−1) unsettled at 0.31 eV; (−1/−2) at 2.40 eV. On Ca1 it costs 1.29 eV more in mid-gap, and has (+2/0) unsettled at 0.32 eV; (0/−1) unsettled at 0.69 eV; (−1/−2) at 2.49 eV. So a lower state on another site may have been missed.", "These further numbers aren't settled. A state at a charge of +1 isn't counted, since this method can't put a further, loosely held hole on the same footing as the trapped first one. If it is counted, then by r²SCAN's own states, at +2, +1, 0, −1 and −2, without the trapped one, (+1/0) lies 0.05 eV above the valence-band top. A carrier in a wide orbital is counted from its band edge there, and moves with it from r²SCAN to HSE06. The energy of so spread a hole depends on the cell. At its one k-point, the perfect crystal's highest filled level lies 0.07 eV below the valence-band top.", "By this method a hole also traps itself in the perfect crystal, by 0.97 eV, so no more than the rest of its depth binds it to the defect.", "These numbers aren't settled, and are only for information. Counted from the valence-band top, the runs put the level (0/−1) at 0.37 eV.", "O₂ is taken as no richer than at 1000 K and 1 bar, and all else is at 0 K. With the Fermi level less than 2.86 eV below the conduction-band bottom its energy is below zero, so it would form until it had pushed the Fermi level back.", "The charge −1 may not be stable, since its hole moves with a band edge that may lie far beyond HSE06's. Only the nearest neighbours are listed, so longer bonds may be left out. An element's sites are numbered in the order in which the structure lists them. HSE06 often makes so wide a gap too narrow, by a few tenths of an eV or, in the widest, by over 2 eV, so levels may lie further from one edge or both than is given, and one just inside the true gap may be missed. The edges' error also passes into the formation energies of charged states, and of those with a shallow or localised carrier.", "The remaining notes are on the crystal's structure and ground state.", "The crystal lies 14 meV per atom above another structure of this formula, a measured one (COD 9005777) in space group P-1 too but with its atoms arranged differently."]}, "run_times": {"this_property": ["Our DFT code, r²SCAN single point (30 atoms, 32 k-points): 10 s on 16 vCPUs (AMD EPYC).", "Our DFT code, HSE06 single point with band energies (30 atoms, 18 k-points, bands at 6 k-points): 2.8 min on 16 vCPUs (AMD EPYC).", "Our DFT code, r²SCAN single point with band energies (30 atoms, 60 k-points, bands at 4 k-points): 13 s on 16 vCPUs (AMD EPYC).", "Our DFT code, r²SCAN DFPT Γ-point phonons, permittivity and Born charges with their ground state (30 atoms, 32 k-points, further k-points of its own for the field's response): 1.9 min on 16 vCPUs (AMD EPYC).", "pydefect, finite-size charge corrections, 144 runs: 2 to 5 s each on 4 vCPUs, summing to 6.8 min.", "Its runs, timed or not, include those on the perfect crystal, and any on an element, but not those behind its hull of competing phases."]}}